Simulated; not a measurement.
{"formula": "CaMg(SO4)2", "space_group": "P-3m1", "property": "spin–orbit splittings at the band edges", "method": {"name": "r²SCAN with spin–orbit coupling", "program": "dft", "known_error": "In our tests on 11 semiconductors with no atom heavier than tellurium, r²SCAN's split-off energies were typically 5% under the measured ones (in Carrier and Wei, arXiv:cond-mat/0403409), while its gaps are usually too narrow, and its spin splittings have had only one test against measurement (Sakano et al., arXiv:1205.3005)."}, "notes": ["The bands, and so the gap, were made self-consistent with spin–orbit coupling, with no atom moved.", "The crystal has an inversion, which with time reversal keeps every level twofold, so no band's spins are split.", "The remaining notes are on the crystal's structure and ground state.", "The gap in r²SCAN is typically 20 to 30% too narrow, by our tests."], "structure": {"cell": {"a": 5.087, "c": 6.614}, "sites": [["Ca", "1a", 0, 0, 0], ["Mg", "1b", 0, 0, 0.5], ["S", "2d", "1/3", "2/3", 0.2237], ["O", "2d", "1/3", "2/3", 0.0021], ["O", "6i", 0.1749, 0.8251, 0.2967]], "relaxed_in": "r²SCAN", "starting_structure": "a calculated one from the Alexandria database"}, "values": {"r²SCAN_gap_without_the_coupling_eV": 6.57, "r²SCAN_gap_with_the_coupling_eV": 6.57, "valence_top_at": "Γ", "conduction_bottom_at": "Γ", "valence_spin_splitting_meV": 0, "valence_spin_splitting_coefficient_α_eV_Å": 0, "conduction_spin_splitting_meV": 0, "conduction_spin_splitting_coefficient_α_eV_Å": 0}, "ground_state": {"method": "r²SCAN", "program": "dft", "energy_above_hull_meV_per_atom": 35, "magnetic_order": "none"}, "notes_on_the_results": {"notes": ["Without the coupling, neither edge is a threefold level that lies clear of the other bands, so no split-off energy is given."]}, "run_times": {"this_property": ["r²SCAN+SOC single point with band energies (12 atoms, 72 k-points, with a search for the band edges over many further k-points): 6 s on 16 vCPUs (AMD EPYC)."]}}